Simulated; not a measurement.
{"formula": "Pd6Cu5Ag", "space_group": "Cmmm", "property": "orbital make-up of the electronic states", "method": {"name": "r²SCAN, with Löwdin's projections of the states", "program": "our DFT code", "known_error": "In our tests on 61 crystals, our DFT code and VASP agreed within 0.05 eV on a centre and 1 point on a share nine times in ten, but another choice of orbitals often changes a share by 10 to 60% of itself, and typically moves a centre by 0.1 eV, or by 0.3 for an early metal's d and 0.7 for a metal's p."}, "notes": ["Our DFT code projects the states on free atoms' orbitals, made orthogonal by Löwdin's method, and our own script averages over energy, so counts and shares are approximate.", "A shell's centre is the mean energy of the middle 80% of its filled states, over all its element's atoms, and its marks are the means around their 10% and 90% points. Its count includes its share of the bonds, so a formally empty shell has one too.", "Energies are from the Fermi level, and states are counted down to −12 eV. A shell may have gaps between its marks, so its centre is a mean and needn't be a level. Weight in a distant band can pull a mark far out, and the centre too.", "Densities of states are of both spins, and are converged to about 5%, except beside narrow peaks and in dips. Those at the Fermi level are averaged over about 0.1 eV, so beside a steep edge they take in its tail.", "The rest of the states lies in shells that aren't named, such as most elements' outer s, or in no orbital, as between the atoms. Most metals' empty p shells aren't projected on, so their neighbours' counts and shares take in part of that weight."], "values": {"filled_shells": {"Pd 4d": {"electrons_per_atom": 9.5, "centre_eV": -2.45, "lower_mark_eV": -4.6, "upper_mark_eV": -0.6}, "Cu 3d": {"electrons_per_atom": 9.8, "centre_eV": -2.11, "lower_mark_eV": -3.7, "upper_mark_eV": -0.8}, "Ag 4d": {"electrons_per_atom": 9.8, "centre_eV": -4.48, "lower_mark_eV": -5.4, "upper_mark_eV": -2.0}}, "states_at_the_fermi_level_per_eV_per_atom": 0.44, "mean_states_per_eV_per_atom_in_ranges_from_the_fermi_level": {"−1.5 to 0 eV": 1.97, "−0.3 to 0 eV": 0.7, "0 to 0.3 eV": 0.41, "0 to 1.5 eV": 0.27}, "shares_at_the_fermi_level_percent": {"Pd 4d": 51, "Cu 3d": 19, "Ag 4d": 2, "the rest": 29}, "states_at_the_fermi_level_per_eV_per_atom_of_its_element": {"Pd 4d": 0.44, "Cu 3d": 0.2, "Ag 4d": 0.082}}, "structure": {"cell": {"a": 3.911, "b": 11.776, "c": 7.166}, "sites": [["Pd", "4k", 0, 0, 0.2355], ["Pd", "8n", 0, 0.3308, 0.2428], ["Cu", "2b", 0.5, 0, 0], ["Cu", "4i", 0, 0.1672, 0], ["Cu", "4j", 0, 0.1698, 0.5], ["Ag", "2c", 0.5, 0, 0.5]], "relaxed_in": "r²SCAN", "starting_structure": "a calculated one from the Alexandria database"}, "ground_state": {"method": "r²SCAN", "program": "our DFT code", "energy_above_hull_meV_per_atom": 34, "magnetic_order": "none"}, "notes_on_the_results": {"notes": ["Within 1.5 eV of the Fermi level the density of states, per eV and atom and averaged over about 0.1 eV, is highest (2.97) at −1.25 eV. Within 1.5 eV of the Fermi level it is lowest (0.21) at +1.35 eV."]}, "run_times": {"this_property": ["Our DFT code, r²SCAN single point with density of states (12 atoms, 500 k-points, 2,916-point k-mesh for the density of states): 38 s on 16 vCPUs (AMD EPYC)."]}}